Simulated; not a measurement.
{"formula": "Rb2Li2US4", "space_group": "C2/m", "property": "orbital make-up of the electronic states", "method": {"name": "r²SCAN+rVV10, with Löwdin's projections of the states", "program": "our DFT code", "known_error": "In our tests on 61 crystals, our DFT code and VASP agreed within 0.05 eV on a centre and 1 point on a share nine times in ten, but another choice of orbitals often changes a share by 10 to 60% of itself, and typically moves a centre by 0.1 eV, or by 0.3 for an early metal's d and 0.7 for a metal's p."}, "notes": ["Our DFT code projects the states on free atoms' orbitals, made orthogonal by Löwdin's method, and our own script averages over energy, so counts and shares are approximate.", "A shell's centre is the mean energy of the middle 80% of its filled states, over all its element's atoms, and its marks are the means around their 10% and 90% points. Its count includes its share of the bonds, so a formally empty shell has one too.", "Energies are from the valence-band top, and states are counted down to −12 eV, or −17 for Rb 4p, U 6d and S 3p. A shell may have gaps between its marks, so its centre is a mean and needn't be a level. Weight in a distant band can pull a mark far out, and the centre too.", "In reality the 5f states of U are much changed by spin–orbit coupling and by correlation, which are left out, so their figures are only a rough guide.", "The shares of the highest filled and the lowest empty state are means over any states that are degenerate with them. Those within 0.3 eV can differ, since a flatter band nearby can outweigh that state.", "The rest of the states lies in shells that aren't named, such as most elements' outer s, or in no orbital, as between the atoms. Most metals' empty p shells aren't projected on, so their neighbours' counts and shares take in part of that weight.", "The d shell of U is wide enough to take in part of the neighbours' states, so its weight in the filled states can be too high.", "These states are calculated without spin–orbit coupling, which would split Rb 4p.", "The remaining notes are on the crystal's structure and ground state.", "A partly filled 5f shell has several states in r²SCAN, and a calculation can end in one that is up to 0.1 eV per atom above the lowest, with another gap and another ranking of the magnetic orders.", "The ground state's moments on uranium are the spins alone, without the orbital moments that spin–orbit coupling brings. The real moments on uranium, and their order, may be quite different, or they may vanish.", "r²SCAN puts the filled 5f levels of uranium too high and the empty ones too low, so the real gap may be much wider than r²SCAN's.", "With spin–orbit coupling a gap in r²SCAN+rVV10 is usually too narrow, so it needn't be nearer the real one than the gap without.", "r²SCAN+rVV10 can choose the wrong magnetic order, or give one to a crystal that really has none."], "structure": {"cell": {"a": 14.838, "b": 4.121, "c": 7.611, "beta": 109.72}, "sites": [["Rb", "4i", 0.1376, 0, 0.5626], ["Li", "4i", 0.3182, 0, 0.0128], ["U", "2a", 0, 0, 0], ["S", "4i", 0.1927, 0, 0.1587], ["S", "4i", 0.4823, 0, 0.2259]], "relaxed_in": "r²SCAN+rVV10", "starting_structure": "a calculated one from the Alexandria database"}, "values": {"filled_shells": {"Rb 4p": {"electrons_per_atom": 6.0, "centre_eV": -11.39, "lower_mark_eV": -11.9, "upper_mark_eV": -11.2}, "U 6d": {"electrons_per_atom": 2.4, "centre_eV": null, "lower_mark_eV": null, "upper_mark_eV": -2.5}, "U 5f": {"electrons_per_atom": 2.9, "centre_eV": -0.75, "lower_mark_eV": -2.4, "upper_mark_eV": 0.0}, "S 3p": {"electrons_per_atom": 4.9, "centre_eV": -2.57, "lower_mark_eV": -3.6, "upper_mark_eV": -1.7}}, "shares_within_0.3_eV_of_the_valence_band_top_percent": {"U 5f": 90, "S 3p": 7, "U 6d": 1, "the rest": 1}, "shares_within_0.3_eV_of_the_conduction_band_bottom_percent": {"U 5f": 83, "S 3p": 12, "U 6d": 1, "the rest": 4}, "shares_of_the_highest_filled_state_percent": {"U 5f": 86, "S 3p": 11, "U 6d": 1, "the rest": 1}, "shares_of_the_lowest_empty_state_percent": {"U 5f": 84, "S 3p": 11, "U 6d": 1, "the rest": 5}}, "ground_state": {"method": "r²SCAN+rVV10", "program": "our DFT code", "energy_above_hull_meV_per_atom": 0, "magnetic_order": "antiferromagnetic"}, "notes_on_the_results": {"notes": ["Part of U 6d lies far down, among the s bands, which pull its lower mark down to −12.5 eV, and can pull its centre too, which comes out at −4.73 eV, so neither is given as a value.", "The highest energy at which Rb 4p holds most of the states is −11.05 eV, and the next band begins 6.85 eV above that."]}, "run_times": {"this_property": ["Our DFT code, r²SCAN+rVV10 single point with density of states, with its SCF unconverged (36 atoms, 48 k-points, 256-point k-mesh for the density of states, spin-polarised): 12 min on 16 vCPUs (Intel Xeon).", "Our DFT code, r²SCAN+rVV10 single point with density of states (36 atoms, 48 k-points, 256-point k-mesh for the density of states, spin-polarised): 13 min on 32 vCPUs (AMD EPYC).", "Together these used 10 vCPU-hours."]}}